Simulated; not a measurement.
{"series": "recombinative desorption, as the crystal changes (reaction: Cl* + H* → HCl(g); face: (001)-2×1; cover of the other sites: H; site: neighbouring atoms of two dimers in one row)", "what_changes": "the crystal", "about": "These values are gathered from the members' own records, and the series may have further members that aren't given here. A pair of members is compared in the methods that have both. The methods disagree on it if two put it in opposite orders, each by more than any stated margin, and it's otherwise too close to tell if one is within that margin. Signs are counted likewise. A percentage is null where the mean size is within the margin. Agreement between methods doesn't show that they're right.", "quantities": [{"quantity": "the barrier from the lowest earlier minimum on the surface to the saddle, in eV", "methods_and_checks": [{"for": ["Ge, at neighbouring atoms of two dimers in one row (Ge–Cl and Ge–H)", "Si₀.₇₅Ge₀.₂₅, at neighbouring atoms of two dimers in one row (Si–Cl and Si–H)"], "about": "Plane-wave PAW DFT on slabs in the DFT code, with no zero-point terms. A learned potential proposed the structures, r²SCAN+rVV10 converged them, and any other method is a single point on those. This sort of step missed our check against measurements. Against 6 measured barriers to the desorption of H₂ from Si, Ge and diamond, and of HCl and HBr from Ge, with zero-point terms added and the lowest of our mechanisms for each, r²SCAN+rVV10 was off by 0.33 eV on average (15% of their mean size), and too high in 4. On the same structures the error was 0.34 eV (15%) in HSE06-D3(BJ), 0.43 eV (19%) in rev-vdW-DF2, 0.49 eV (21%) in RPBE. Of 8 differences over 0.3 eV between those cases, r²SCAN+rVV10 had the right sign in 8, and was off by 0.63 eV (39%) on average. Most of the references rest on desorption peaks with an assumed prefactor, and are uncertain by about 15%. The largest misses, on diamond, are each for one mechanism. RPBE has no dispersion term, so can put a state that dispersion binds, as it does a large adsorbed molecule, far too high. The methods' agreement is therefore also counted without it. A value “on a cluster” is a hybrid's on the slab, corrected to the named method on a cluster that is cut from it, and so isn't independent of that hybrid's."}, {"for": ["Si, at neighbouring atoms of two dimers in one row (Si–Cl and Si–H)", "Si₀.₂₅Ge₀.₇₅, at neighbouring atoms of two dimers in one row (Si–Cl and Si–H)", "Si₀.₅Ge₀.₅, at neighbouring atoms of two dimers in one row (Si–Cl and Si–H)"], "about": "Plane-wave PAW DFT on slabs in the DFT code, with no zero-point terms. A learned potential proposed the structures, r²SCAN+rVV10 converged them, and any other method is a single point on those. This sort of step missed our check against measurements. Against 6 measured barriers to the desorption of H₂ from Si, Ge and diamond, and of HCl and HBr from Ge, with zero-point terms added and the lowest of our mechanisms for each, r²SCAN+rVV10 was off by 0.33 eV on average (15% of their mean size), and too high in 4. On the same structures the error was 0.34 eV (15%) in HSE06-D3(BJ), 0.43 eV (19%) in rev-vdW-DF2, 0.49 eV (21%) in RPBE. Of 8 differences over 0.3 eV between those cases, r²SCAN+rVV10 had the right sign in 8, and was off by 0.63 eV (39%) on average. Most of the references rest on desorption peaks with an assumed prefactor, and are uncertain by about 15%. The largest misses, on diamond, are each for one mechanism. RPBE has no dispersion term, so can put a state that dispersion binds, as it does a large adsorbed molecule, far too high. The methods' agreement is therefore also counted without it."}], "members": [{"member": "Ge, at neighbouring atoms of two dimers in one row (Ge–Cl and Ge–H)", "note": "The path rises with no saddle."}, {"member": "Si, at neighbouring atoms of two dimers in one row (Si–Cl and Si–H)", "note": "No path was found."}, {"member": "Si₀.₂₅Ge₀.₇₅, at neighbouring atoms of two dimers in one row (Si–Cl and Si–H)", "note": "Its own record lists a doubt.", "r²SCAN+rVV10": 3.03, "HSE06-D3(BJ)": 3.01, "rev-vdW-DF2": 2.75, "RPBE": 2.72}, {"member": "Si₀.₅Ge₀.₅, at neighbouring atoms of two dimers in one row (Si–Cl and Si–H)", "r²SCAN+rVV10": 3.02, "HSE06-D3(BJ)": 2.99, "rev-vdW-DF2": 2.74, "RPBE": 2.78}, {"member": "Si₀.₇₅Ge₀.₂₅, at neighbouring atoms of two dimers in one row (Si–Cl and Si–H)", "note": "Its own record lists a doubt. Its saddle is very loose, or another motion's.", "r²SCAN+rVV10": 3.21, "CCSD(T) on a cluster": 3.26, "HSE06-D3(BJ)": 3.15, "rev-vdW-DF2": 2.91, "RPBE": 2.9, "ωB97M-V on a cluster": 3.26}], "agreement": {"margin": 0.03, "all methods but RPBE and CCSD(T) on a cluster and ωB97M-V on a cluster": {"on_each_member's_sign": {"agree": 3, "disagree": 0}, "on_each_pair's_order": {"agree": 2, "disagree": 0, "too_close_to_tell": 1}}, "all methods": {"on_each_member's_sign": {"agree": 3, "disagree": 0}, "on_each_pair's_order": {"agree": 2, "disagree": 0, "too_close_to_tell": 1}}, "HSE06-D3(BJ) against r²SCAN+rVV10": {"on_each_member's_sign": {"agree": 3, "disagree": 0}, "on_each_pair's_order": {"agree": 2, "disagree": 0, "too_close_to_tell": 1}, "mean_difference": -0.0367, "mean_absolute_difference_as_percent_of_the_mean_size": 1.2, "mean_absolute_difference_in_changes_between_members_as_percent_of_their_mean_size": 21.1}, "rev-vdW-DF2 against r²SCAN+rVV10": {"on_each_member's_sign": {"agree": 3, "disagree": 0}, "on_each_pair's_order": {"agree": 2, "disagree": 0, "too_close_to_tell": 1}, "mean_difference": -0.287, "mean_absolute_difference_as_percent_of_the_mean_size": 9.3, "mean_absolute_difference_in_changes_between_members_as_percent_of_their_mean_size": 10.5}, "RPBE against r²SCAN+rVV10": {"on_each_member's_sign": {"agree": 3, "disagree": 0}, "on_each_pair's_order": {"agree": 2, "disagree": 0, "too_close_to_tell": 1}, "mean_difference": -0.287, "mean_absolute_difference_as_percent_of_the_mean_size": 9.3, "mean_absolute_difference_in_changes_between_members_as_percent_of_their_mean_size": 36.8}}}, {"quantity": "the largest rise on the whole way from the reactants to the products, any desorption included, in eV", "methods_and_checks": [{"for": ["Ge, at neighbouring atoms of two dimers in one row (Ge–Cl and Ge–H)", "Si₀.₇₅Ge₀.₂₅, at neighbouring atoms of two dimers in one row (Si–Cl and Si–H)"], "about": "Plane-wave PAW DFT on slabs in the DFT code, with no zero-point terms. A learned potential proposed the structures, r²SCAN+rVV10 converged them, and any other method is a single point on those. This sort of step missed our check against measurements. Against 6 measured barriers to the desorption of H₂ from Si, Ge and diamond, and of HCl and HBr from Ge, with zero-point terms added and the lowest of our mechanisms for each, r²SCAN+rVV10 was off by 0.33 eV on average (15% of their mean size), and too high in 4. On the same structures the error was 0.34 eV (15%) in HSE06-D3(BJ), 0.43 eV (19%) in rev-vdW-DF2, 0.49 eV (21%) in RPBE. Of 8 differences over 0.3 eV between those cases, r²SCAN+rVV10 had the right sign in 8, and was off by 0.63 eV (39%) on average. Most of the references rest on desorption peaks with an assumed prefactor, and are uncertain by about 15%. The largest misses, on diamond, are each for one mechanism. RPBE has no dispersion term, so can put a state that dispersion binds, as it does a large adsorbed molecule, far too high. The methods' agreement is therefore also counted without it. A value “on a cluster” is a hybrid's on the slab, corrected to the named method on a cluster that is cut from it, and so isn't independent of that hybrid's."}, {"for": ["Si, at neighbouring atoms of two dimers in one row (Si–Cl and Si–H)", "Si₀.₂₅Ge₀.₇₅, at neighbouring atoms of two dimers in one row (Si–Cl and Si–H)", "Si₀.₅Ge₀.₅, at neighbouring atoms of two dimers in one row (Si–Cl and Si–H)"], "about": "Plane-wave PAW DFT on slabs in the DFT code, with no zero-point terms. A learned potential proposed the structures, r²SCAN+rVV10 converged them, and any other method is a single point on those. This sort of step missed our check against measurements. Against 6 measured barriers to the desorption of H₂ from Si, Ge and diamond, and of HCl and HBr from Ge, with zero-point terms added and the lowest of our mechanisms for each, r²SCAN+rVV10 was off by 0.33 eV on average (15% of their mean size), and too high in 4. On the same structures the error was 0.34 eV (15%) in HSE06-D3(BJ), 0.43 eV (19%) in rev-vdW-DF2, 0.49 eV (21%) in RPBE. Of 8 differences over 0.3 eV between those cases, r²SCAN+rVV10 had the right sign in 8, and was off by 0.63 eV (39%) on average. Most of the references rest on desorption peaks with an assumed prefactor, and are uncertain by about 15%. The largest misses, on diamond, are each for one mechanism. RPBE has no dispersion term, so can put a state that dispersion binds, as it does a large adsorbed molecule, far too high. The methods' agreement is therefore also counted without it."}], "members": [{"member": "Ge, at neighbouring atoms of two dimers in one row (Ge–Cl and Ge–H)", "note": "No saddle was found.", "r²SCAN+rVV10": 2.36, "HSE06-D3(BJ)": 2.35, "rev-vdW-DF2": 1.92, "RPBE": 1.66, "ωB97M-V on a cluster": 2.46}, {"member": "Si, at neighbouring atoms of two dimers in one row (Si–Cl and Si–H)", "note": "No path was found."}, {"member": "Si₀.₂₅Ge₀.₇₅, at neighbouring atoms of two dimers in one row (Si–Cl and Si–H)", "note": "Its own record lists a doubt.", "r²SCAN+rVV10": 3.19, "HSE06-D3(BJ)": 3.19, "rev-vdW-DF2": 3.09, "RPBE": 2.77}, {"member": "Si₀.₅Ge₀.₅, at neighbouring atoms of two dimers in one row (Si–Cl and Si–H)", "r²SCAN+rVV10": 3.19, "HSE06-D3(BJ)": 3.19, "rev-vdW-DF2": 3.12, "RPBE": 2.81}, {"member": "Si₀.₇₅Ge₀.₂₅, at neighbouring atoms of two dimers in one row (Si–Cl and Si–H)", "note": "Its own record lists a doubt. Its saddle is very loose, or another motion's.", "r²SCAN+rVV10": 3.21, "CCSD(T) on a cluster": 3.26, "HSE06-D3(BJ)": 3.18, "rev-vdW-DF2": 3.11, "RPBE": 2.9, "ωB97M-V on a cluster": 3.26}], "agreement": {"margin": 0.03, "all methods but RPBE and ωB97M-V on a cluster and CCSD(T) on a cluster": {"on_each_member's_sign": {"agree": 4, "disagree": 0}, "on_each_pair's_order": {"agree": 3, "disagree": 0, "too_close_to_tell": 3}}, "all methods": {"on_each_member's_sign": {"agree": 4, "disagree": 0}, "on_each_pair's_order": {"agree": 3, "disagree": 0, "too_close_to_tell": 3}}, "HSE06-D3(BJ) against r²SCAN+rVV10": {"on_each_member's_sign": {"agree": 4, "disagree": 0}, "on_each_pair's_order": {"agree": 3, "disagree": 0, "too_close_to_tell": 3}, "mean_difference": -0.01, "mean_absolute_difference_as_percent_of_the_mean_size": 0.3, "mean_absolute_difference_in_changes_between_members_as_percent_of_their_mean_size": 3.9}, "rev-vdW-DF2 against r²SCAN+rVV10": {"on_each_member's_sign": {"agree": 4, "disagree": 0}, "on_each_pair's_order": {"agree": 3, "disagree": 0, "too_close_to_tell": 3}, "mean_difference": -0.177, "mean_absolute_difference_as_percent_of_the_mean_size": 5.9, "mean_absolute_difference_in_changes_between_members_as_percent_of_their_mean_size": 43.5}, "RPBE against r²SCAN+rVV10": {"on_each_member's_sign": {"agree": 4, "disagree": 0}, "on_each_pair's_order": {"agree": 3, "disagree": 0, "too_close_to_tell": 3}, "mean_difference": -0.452, "mean_absolute_difference_as_percent_of_the_mean_size": 15.1, "mean_absolute_difference_in_changes_between_members_as_percent_of_their_mean_size": 47.5}, "ωB97M-V on a cluster against r²SCAN+rVV10": {"on_each_member's_sign": {"agree": 2, "disagree": 0}, "on_each_pair's_order": {"agree": 1, "disagree": 0}, "mean_difference": 0.075, "mean_absolute_difference_as_percent_of_the_mean_size": 2.7, "mean_absolute_difference_in_changes_between_members_as_percent_of_their_mean_size": 5.9}}}, {"quantity": "the reaction energy, in eV", "methods_and_checks": [{"for": ["Ge, at neighbouring atoms of two dimers in one row (Ge–Cl and Ge–H)", "Si₀.₇₅Ge₀.₂₅, at neighbouring atoms of two dimers in one row (Si–Cl and Si–H)"], "about": "Plane-wave PAW DFT on slabs in the DFT code, with no zero-point terms. A learned potential proposed the structures, r²SCAN+rVV10 converged them, and any other method is a single point on those. This sort of step missed our check against measurements. Against 6 measured barriers to the desorption of H₂ from Si, Ge and diamond, and of HCl and HBr from Ge, with zero-point terms added and the lowest of our mechanisms for each, r²SCAN+rVV10 was off by 0.33 eV on average (15% of their mean size), and too high in 4. On the same structures the error was 0.34 eV (15%) in HSE06-D3(BJ), 0.43 eV (19%) in rev-vdW-DF2, 0.49 eV (21%) in RPBE. Of 8 differences over 0.3 eV between those cases, r²SCAN+rVV10 had the right sign in 8, and was off by 0.63 eV (39%) on average. Most of the references rest on desorption peaks with an assumed prefactor, and are uncertain by about 15%. The largest misses, on diamond, are each for one mechanism. RPBE has no dispersion term, so can put a state that dispersion binds, as it does a large adsorbed molecule, far too high. The methods' agreement is therefore also counted without it. A value “on a cluster” is a hybrid's on the slab, corrected to the named method on a cluster that is cut from it, and so isn't independent of that hybrid's."}, {"for": ["Si, at neighbouring atoms of two dimers in one row (Si–Cl and Si–H)", "Si₀.₂₅Ge₀.₇₅, at neighbouring atoms of two dimers in one row (Si–Cl and Si–H)", "Si₀.₅Ge₀.₅, at neighbouring atoms of two dimers in one row (Si–Cl and Si–H)"], "about": "Plane-wave PAW DFT on slabs in the DFT code, with no zero-point terms. A learned potential proposed the structures, r²SCAN+rVV10 converged them, and any other method is a single point on those. This sort of step missed our check against measurements. Against 6 measured barriers to the desorption of H₂ from Si, Ge and diamond, and of HCl and HBr from Ge, with zero-point terms added and the lowest of our mechanisms for each, r²SCAN+rVV10 was off by 0.33 eV on average (15% of their mean size), and too high in 4. On the same structures the error was 0.34 eV (15%) in HSE06-D3(BJ), 0.43 eV (19%) in rev-vdW-DF2, 0.49 eV (21%) in RPBE. Of 8 differences over 0.3 eV between those cases, r²SCAN+rVV10 had the right sign in 8, and was off by 0.63 eV (39%) on average. Most of the references rest on desorption peaks with an assumed prefactor, and are uncertain by about 15%. The largest misses, on diamond, are each for one mechanism. RPBE has no dispersion term, so can put a state that dispersion binds, as it does a large adsorbed molecule, far too high. The methods' agreement is therefore also counted without it."}], "members": [{"member": "Ge, at neighbouring atoms of two dimers in one row (Ge–Cl and Ge–H)", "r²SCAN+rVV10": 2.36, "HSE06-D3(BJ)": 2.35, "rev-vdW-DF2": 1.92, "RPBE": 1.66, "ωB97M-V on a cluster": 2.46}, {"member": "Si, at neighbouring atoms of two dimers in one row (Si–Cl and Si–H)", "r²SCAN+rVV10": 3.16, "HSE06-D3(BJ)": 3.15, "rev-vdW-DF2": 3.1, "RPBE": 2.75, "ωB97M-V": 3.51}, {"member": "Si₀.₂₅Ge₀.₇₅, at neighbouring atoms of two dimers in one row (Si–Cl and Si–H)", "note": "Its own record lists a doubt.", "r²SCAN+rVV10": 3.19, "HSE06-D3(BJ)": 3.19, "rev-vdW-DF2": 3.09, "RPBE": 2.77}, {"member": "Si₀.₅Ge₀.₅, at neighbouring atoms of two dimers in one row (Si–Cl and Si–H)", "r²SCAN+rVV10": 3.19, "HSE06-D3(BJ)": 3.19, "rev-vdW-DF2": 3.12, "RPBE": 2.78}, {"member": "Si₀.₇₅Ge₀.₂₅, at neighbouring atoms of two dimers in one row (Si–Cl and Si–H)", "note": "Its own record lists a doubt.", "r²SCAN+rVV10": 3.19, "HSE06-D3(BJ)": 3.18, "rev-vdW-DF2": 3.11, "RPBE": 2.77}], "agreement": {"margin": 0.03, "all methods but RPBE and ωB97M-V on a cluster": {"on_each_member's_sign": {"agree": 5, "disagree": 0}, "on_each_pair's_order": {"agree": 4, "disagree": 0, "too_close_to_tell": 6}}, "all methods": {"on_each_member's_sign": {"agree": 5, "disagree": 0}, "on_each_pair's_order": {"agree": 4, "disagree": 0, "too_close_to_tell": 6}}, "HSE06-D3(BJ) against r²SCAN+rVV10": {"on_each_member's_sign": {"agree": 5, "disagree": 0}, "on_each_pair's_order": {"agree": 4, "disagree": 0, "too_close_to_tell": 6}, "mean_difference": -0.006, "mean_absolute_difference_as_percent_of_the_mean_size": 0.2, "mean_absolute_difference_in_changes_between_members_as_percent_of_their_mean_size": 1.8}, "rev-vdW-DF2 against r²SCAN+rVV10": {"on_each_member's_sign": {"agree": 5, "disagree": 0}, "on_each_pair's_order": {"agree": 4, "disagree": 0, "too_close_to_tell": 6}, "mean_difference": -0.15, "mean_absolute_difference_as_percent_of_the_mean_size": 5.0, "mean_absolute_difference_in_changes_between_members_as_percent_of_their_mean_size": 46.7}, "RPBE against r²SCAN+rVV10": {"on_each_member's_sign": {"agree": 5, "disagree": 0}, "on_each_pair's_order": {"agree": 4, "disagree": 0, "too_close_to_tell": 6}, "mean_difference": -0.472, "mean_absolute_difference_as_percent_of_the_mean_size": 15.6, "mean_absolute_difference_in_changes_between_members_as_percent_of_their_mean_size": 34.9}}}]}